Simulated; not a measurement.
{"formula": "Cs2UO2Br4", "space_group": "P2_1/c", "property": "Bader charges", "method": {"name": "r²SCAN+rVV10, with Bader's analysis of the density", "program": "our DFT code", "known_error": "In our tests on over 100 crystals, our DFT code's and VASP's mean charges of an element differed by 0.01 e in the median, and by about 0.3 e at most, in perchlorates, where our DFT code's match a calculation with all the electrons."}, "notes": ["A Bader charge is not an oxidation state: in a salt it's usually smaller, and in an alloy it also counts how the atoms share the space.", "Our own script averages the atoms' charges, and gives any maximum of the density on a bond between two like atoms of a non-metal or metalloid to those atoms.", "The values leave out spin–orbit coupling.", "The remaining notes are on the crystal's structure and ground state.", "Where empty 5f levels set the gap, that in r²SCAN+rVV10 can be far narrower than a hybrid functional's, and we haven't tested it against measurement.", "With spin–orbit coupling a gap in r²SCAN+rVV10 is usually too narrow, so it needn't be nearer the real one than the gap without."], "caution": "The crystal's structure or ground state is in some doubt; see the notes after the results.", "structure": {"cell": {"a": 6.372, "b": 9.681, "c": 9.863, "beta": 104.24}, "sites": [["Cs", "4e", 0.3258, 0.1186, 0.6628], ["U", "2a", 0, 0, 0], ["O", "4e", 0.2134, 0.1001, 0.963], ["Br", "4e", 0.1571, 0.0602, 0.2868], ["Br", "4e", 0.2576, 0.7404, 0.528]], "relaxed_in": "r²SCAN+rVV10", "starting_structure": "a calculated one from the Alexandria database"}, "values": {"mean_charges_e": {"Cs": 0.87, "U": 2.76, "O": -0.94, "Br": -0.65}, "mean_basin_volumes_Å3": {"Cs": 37.7, "U": 16.8, "O": 18.0, "Br": 40.5}}, "ground_state": {"method": "r²SCAN+rVV10", "program": "our DFT code", "energy_above_hull_meV_per_atom": 0, "magnetic_order": "none"}, "notes_on_the_results": {"notes": ["The remaining notes are on the crystal's structure and ground state.", "The crystal's relaxation moved far from the starting structure."]}, "run_times": {"this_property": ["Our DFT code, r²SCAN+rVV10 single point with Bader charges (18 atoms, 60 k-points): 30 s on 16 vCPUs (Intel Xeon)."]}}